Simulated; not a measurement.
{"series": "Responses to fields and strains: Hf0.5Zr0.5O2 with 2n Al on cation sites and n anion vacancies, in a cell of 32 formula units, stress-free", "what_changes": "the number n", "about": "These values are gathered from the members' own records, and the series may have further members that aren't given here. A pair of members is compared in the methods that have both. The methods disagree on it if two put it in opposite orders, each by more than any stated margin, and it's otherwise too close to tell if one is within that margin. Signs are counted likewise. A percentage is null where the mean size is within the margin. Agreement between methods doesn't show that they're right.", "quantities": [{"quantity": "the polar phase's mean static permittivity", "methods_and_checks": ["DFT, for one domain at 0 K, from structures that the learned potential PET-MAD proposed. Each functional has its own relaxations. Against measurements, the static permittivity of stress-free cells in r²SCAN+rVV10 had errors of −31 to +145% (8 values) in HfO2 and its alloys and −11 to +27% (6 values) in ZrO2 and its alloys."], "members": [{"member": "n = 0 (Hf16Zr16O64)", "r²SCAN+rVV10": 22.9, "r²SCAN": 23.6, "PBEsol": 24.2, "LDA": 22.7, "HSE06": 22.7}, {"member": "n = 1 (Hf15Zr15Al2O63)", "r²SCAN+rVV10": 25.3, "r²SCAN": 25.8, "PBEsol": 26.8, "LDA": 25.5, "HSE06": 24.8}, {"member": "n = 2 (Hf14Zr14Al4O62)", "note": "In r²SCAN+rVV10 the polar cell lies 25% of the way from the pure phase to the tetragonal phase, so its piezoelectric constants can be far from an undistorted one's. Of two searches for the stress-free polar phase, before any neutral vacancy was added, the less distorted cell was kept, which lay 25% of the way to another phase or variant. The other, at 27%, was 28 meV per formula unit lower in r²SCAN+rVV10. The polar phase's ions don't respond linearly to fields of ±1 MV/cm in r²SCAN+rVV10, so its linear values may hold only for much smaller ones. The polar phase's ions don't respond linearly to strains of ±0.5% in r²SCAN+rVV10, so its linear values may hold only for much smaller ones.", "r²SCAN+rVV10": 30.8, "PBEsol": 30.4}, {"member": "n = 3 (Hf13Zr13Al6O61)", "r²SCAN+rVV10": 21.0, "r²SCAN": 22.2, "PBEsol": 22.4, "LDA": 21.3, "HSE06": 23.0}], "agreement": {"margin": 0.3, "all methods": {"on_each_member's_sign": {"agree": 4, "disagree": 0}, "on_each_pair's_order": {"agree": 5, "disagree": 0, "too_close_to_tell": 1}}, "PBEsol against r²SCAN+rVV10": {"on_each_member's_sign": {"agree": 4, "disagree": 0}, "on_each_pair's_order": {"agree": 6, "disagree": 0}, "mean_difference": 0.95, "mean_absolute_difference_as_percent_of_the_mean_size": 4.6, "mean_absolute_difference_in_changes_between_members_as_percent_of_their_mean_size": 18.2}, "r²SCAN against r²SCAN+rVV10": {"on_each_member's_sign": {"agree": 3, "disagree": 0}, "on_each_pair's_order": {"agree": 3, "disagree": 0}, "mean_difference": 0.8, "mean_absolute_difference_as_percent_of_the_mean_size": 3.5, "mean_absolute_difference_in_changes_between_members_as_percent_of_their_mean_size": 16.3}, "LDA against r²SCAN+rVV10": {"on_each_member's_sign": {"agree": 3, "disagree": 0}, "on_each_pair's_order": {"agree": 3, "disagree": 0}, "mean_difference": 0.1, "mean_absolute_difference_as_percent_of_the_mean_size": 1.0, "mean_absolute_difference_in_changes_between_members_as_percent_of_their_mean_size": 11.6}, "HSE06 against r²SCAN+rVV10": {"on_each_member's_sign": {"agree": 3, "disagree": 0}, "on_each_pair's_order": {"agree": 2, "disagree": 0, "too_close_to_tell": 1}, "mean_difference": 0.433, "mean_absolute_difference_as_percent_of_the_mean_size": 3.9, "mean_absolute_difference_in_changes_between_members_as_percent_of_their_mean_size": 58.1}}}, {"quantity": "the polar phase's e33, in C/m²", "methods_and_checks": ["DFT, for one domain at 0 K, from structures that the learned potential PET-MAD proposed. Each functional has its own relaxations. Signs are for an axis along the polarisation, as counted from the fluorite structure. This quantity wasn't checked against measurements in HfO2 or ZrO2."], "members": [{"member": "n = 0 (Hf16Zr16O64)", "r²SCAN+rVV10": -1.52, "r²SCAN": -1.37, "PBEsol": -1.44, "LDA": -1.61, "HSE06": -1.35}, {"member": "n = 1 (Hf15Zr15Al2O63)", "r²SCAN+rVV10": -1.37, "r²SCAN": -1.15, "PBEsol": -1.39, "LDA": -1.49, "HSE06": -1.12}, {"member": "n = 2 (Hf14Zr14Al4O62)", "note": "In r²SCAN+rVV10 the polar cell lies 25% of the way from the pure phase to the tetragonal phase, so its piezoelectric constants can be far from an undistorted one's. Of two searches for the stress-free polar phase, before any neutral vacancy was added, the less distorted cell was kept, which lay 25% of the way to another phase or variant. The other, at 27%, was 28 meV per formula unit lower in r²SCAN+rVV10. The polar phase's ions don't respond linearly to fields of ±1 MV/cm in r²SCAN+rVV10, so its linear values may hold only for much smaller ones. The polar phase's ions don't respond linearly to strains of ±0.5% in r²SCAN+rVV10, so its linear values may hold only for much smaller ones.", "PBEsol": -2.72}, {"member": "n = 3 (Hf13Zr13Al6O61)", "r²SCAN": -1.57, "LDA": -1.53, "HSE06": -2.27}]}, {"quantity": "the polar phase's d33 with its plane clamped, in pm/V", "methods_and_checks": ["DFT, for one domain at 0 K, from structures that the learned potential PET-MAD proposed. Each functional has its own relaxations. Signs are for an axis along the polarisation, as counted from the fluorite structure. This quantity wasn't checked against measurements in HfO2 or ZrO2."], "members": [{"member": "n = 0 (Hf16Zr16O64)", "r²SCAN+rVV10": -3.88, "r²SCAN": -3.48, "PBEsol": -3.82, "LDA": -4.16, "HSE06": -3.32}, {"member": "n = 1 (Hf15Zr15Al2O63)", "r²SCAN+rVV10": -3.8, "r²SCAN": -3.04, "PBEsol": -4.26, "LDA": -4.21, "HSE06": -2.89}, {"member": "n = 2 (Hf14Zr14Al4O62)", "note": "In r²SCAN+rVV10 the polar cell lies 25% of the way from the pure phase to the tetragonal phase, so its piezoelectric constants can be far from an undistorted one's. Of two searches for the stress-free polar phase, before any neutral vacancy was added, the less distorted cell was kept, which lay 25% of the way to another phase or variant. The other, at 27%, was 28 meV per formula unit lower in r²SCAN+rVV10. The polar phase's softest strain has a modulus of 29 GPa in r²SCAN+rVV10 and 10 GPa in PBEsol, so the constants d that involve it are uncertain. The polar phase's ions don't respond linearly to fields of ±1 MV/cm in r²SCAN+rVV10, so its linear values may hold only for much smaller ones. The polar phase's ions don't respond linearly to strains of ±0.5% in r²SCAN+rVV10, so its linear values may hold only for much smaller ones.", "PBEsol": -8.03}, {"member": "n = 3 (Hf13Zr13Al6O61)", "r²SCAN": -5.36, "PBEsol": -4.94, "LDA": -5.08, "HSE06": -8.38}]}, {"quantity": "the tetragonal phase's mean static permittivity", "methods_and_checks": ["DFT, for one domain at 0 K, from structures that the learned potential PET-MAD proposed. Each functional has its own relaxations. Against measurements, the static permittivity of stress-free cells in r²SCAN+rVV10 had errors of −31 to +145% (8 values) in HfO2 and its alloys and −11 to +27% (6 values) in ZrO2 and its alloys."], "members": [{"member": "n = 0 (Hf16Zr16O64)", "r²SCAN+rVV10": 60.2, "r²SCAN": 77.3, "PBEsol": 63.4, "LDA": 46.2, "HSE06": 62.9}, {"member": "n = 1 (Hf15Zr15Al2O63)", "note": "In r²SCAN+rVV10, r²SCAN and HSE06 the tetragonal cell has distorted with the cell's own period, and only 42 to 76% of the Hf and Zr that could have eight bonds keep them. That can halve its permittivity. The other methods are in a less distorted form. In r²SCAN+rVV10 the tetragonal cell would deform if it were wholly free, so its permittivity is only that of a held cell. The other methods weren't tested for that. The tetragonal phase's ions don't respond linearly to fields of ±1 MV/cm in r²SCAN+rVV10, so its linear values may hold only for much smaller ones. The tetragonal phase's atoms moved further after its cell was relaxed, which leaves a stress of 0.9 GPa in r²SCAN.", "PBEsol": 50.3, "LDA": 41.6, "HSE06": 31.3}, {"member": "n = 2 (Hf14Zr14Al4O62)", "note": "In every method the tetragonal cell has distorted with the cell's own period, and only 38% of the Hf and Zr that could have eight bonds keep them. That can halve its permittivity.", "r²SCAN+rVV10": 24.6, "r²SCAN": 25.7, "PBEsol": 26.2, "LDA": 24.3, "HSE06": 25.4}, {"member": "n = 3 (Hf13Zr13Al6O61)", "note": "No value in r²SCAN+rVV10. It distorted past our own limits for counting it as that phase."}]}, {"quantity": "the monoclinic phase's mean static permittivity", "methods_and_checks": ["DFT, for one domain at 0 K, from structures that the learned potential PET-MAD proposed. Each functional has its own relaxations. Against measurements, the static permittivity of stress-free cells in r²SCAN+rVV10 had errors of −31 to +145% (8 values) in HfO2 and its alloys and −11 to +27% (6 values) in ZrO2 and its alloys."], "members": [{"member": "n = 0 (Hf16Zr16O64)", "r²SCAN+rVV10": 18.5, "r²SCAN": 18.8, "PBEsol": 19.4, "LDA": 18.5, "HSE06": 18.1}, {"member": "n = 1 (Hf15Zr15Al2O63)", "r²SCAN+rVV10": 18.0, "r²SCAN": 18.3, "PBEsol": 18.9, "LDA": 18.1, "HSE06": 17.7}, {"member": "n = 2 (Hf14Zr14Al4O62)", "r²SCAN+rVV10": 18.3, "r²SCAN": 18.9, "PBEsol": 19.0, "LDA": 18.0, "HSE06": 17.9}, {"member": "n = 3 (Hf13Zr13Al6O61)", "r²SCAN+rVV10": 18.5, "PBEsol": 19.6, "LDA": 18.6, "HSE06": 18.0}], "agreement": {"margin": 0.2, "all methods": {"on_each_member's_sign": {"agree": 4, "disagree": 0}, "on_each_pair's_order": {"agree": 2, "disagree": 0, "too_close_to_tell": 4}}, "PBEsol against r²SCAN+rVV10": {"on_each_member's_sign": {"agree": 4, "disagree": 0}, "on_each_pair's_order": {"agree": 2, "disagree": 0, "too_close_to_tell": 4}, "mean_difference": 0.9, "mean_absolute_difference_as_percent_of_the_mean_size": 4.9, "mean_absolute_difference_in_changes_between_members_as_percent_of_their_mean_size": 70.6}, "LDA against r²SCAN+rVV10": {"on_each_member's_sign": {"agree": 4, "disagree": 0}, "on_each_pair's_order": {"agree": 2, "disagree": 0, "too_close_to_tell": 4}, "mean_difference": -0.025, "mean_absolute_difference_as_percent_of_the_mean_size": 0.7, "mean_absolute_difference_in_changes_between_members_as_percent_of_their_mean_size": 76.5}, "HSE06 against r²SCAN+rVV10": {"on_each_member's_sign": {"agree": 4, "disagree": 0}, "on_each_pair's_order": {"agree": 2, "disagree": 0, "too_close_to_tell": 4}, "mean_difference": -0.4, "mean_absolute_difference_as_percent_of_the_mean_size": 2.2, "mean_absolute_difference_in_changes_between_members_as_percent_of_their_mean_size": 35.3}, "r²SCAN against r²SCAN+rVV10": {"on_each_member's_sign": {"agree": 3, "disagree": 0}, "on_each_pair's_order": {"agree": 2, "disagree": 0, "too_close_to_tell": 1}, "mean_difference": 0.4, "mean_absolute_difference_as_percent_of_the_mean_size": 2.2, "mean_absolute_difference_in_changes_between_members_as_percent_of_their_mean_size": 60.0}}}]}